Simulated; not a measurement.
{"formula": "Fr2CoF6", "space_group": "Fm-3m", "property": "relaxed structure and formation energy", "method": {"name": "r²SCAN+U (U = 2.3 eV on Co)", "program": "dft", "known_error": "On oxides and halides with a U in our tests, it missed measured formation enthalpies by 0.03 eV per atom and volumes by 1% on average."}, "notes": ["DFT took every step of the relaxation. No distortion of lower symmetry was looked for, except any that an order of spins or orbitals brings, so the crystal may be unstable against one.", "The values with spin–orbit coupling rest on a further run, with no atom moved and the spins started along c. All the others leave it out.", "The hull is built from a list of measured and predicted phases of these elements, in the same method. Most of those were relaxed by a learned potential and then loosely by DFT, which in a few left the potential's cell as it was.", "The energies of the metals with a U, and of O₂, F₂ and Cl₂, each have a shift that is fitted to measured formation enthalpies.", "In our tests on fluorides of Cr and Co, the method favoured the metal's higher valence by about 0.2 eV per metal atom, which bears on the energy above the hull.", "The formation energy is relative to bcc Fr (a calculated form, as the solid has never been made), Co's fitted energy and F₂'s fitted energy.", "Nearly all the compounds of Fr from which the hull is built are copies of like elements' compounds, so a missing competing phase is likelier than usual.", "Francium has no stable isotope, so this crystal is radioactive.", "In our tests on five chlorides and bromides, the gap in r²SCAN with a U was up to 1.5 eV too narrow. We have tested no fluoride, whose gap may be several eV too narrow.", "With spin–orbit coupling a gap in r²SCAN+U is usually too narrow, so it needn't be nearer the real one than the gap without.", "r²SCAN+U can choose the wrong magnetic order, or give one to a crystal that really has none."], "caution": "Some of these results are doubtful; see the notes after them.", "values": {"formation_energy_eV_per_atom": -2.475, "energy_above_hull_meV_per_atom": 0, "band_gap_eV": 2.18, "gap_is_direct": false, "least_direct_gap_eV": 2.25, "density_g_per_cm3": 5.44, "volume_Å3_per_atom": 20.99, "magnetic_order": "ferromagnetic", "kind_of_order_is_decided_in_this_method": false, "net_moment_μB_per_formula_unit": 1.0, "formation_energy_with_spin_orbit_eV_per_atom": -2.475, "band_gap_with_spin_orbit_eV": 2.02, "dimensions_of_bonding": 3, "is_polar": false, "nearest_neighbours_Å": {"Co–F": 1.79, "Fr–F": 3.26}, "neighbours": {"Fr": "12 F at 3.26 Å [distorted FrF₁₂ cuboctahedron]", "Co": "6 F at 1.79 Å [CoF₆ octahedron]", "F": "1 Co at 1.79 Å and 4 Fr at 3.26 Å"}, "shortest_distances_of_other_pairs_Å": {"Fr–Co": 3.94}, "lowest_mixture_of_other_formulas": [{"formula": "Fr3CoF7", "space_group": "P4/mbm", "share_of_atoms": 0.611, "formation_energy_eV_per_atom": -2.533, "structure_is_by_analogy": true}, {"formula": "FrCoF6", "space_group": "R-3m", "share_of_atoms": 0.222, "formation_energy_eV_per_atom": -1.951, "structure_is_by_analogy": true}, {"formula": "FrCoF4", "space_group": "P4/nmm", "share_of_atoms": 0.167, "formation_energy_eV_per_atom": -2.507, "structure_is_by_analogy": true}], "energy_above_that_mixture_meV_per_atom": -76}, "structure": {"cell": {"a": 9.108}, "sites": [["Fr", "8c", 0.25, 0.25, 0.25], ["Co", "4a", 0, 0, 0], ["F", "24e", 0.1968, 0, 0]], "relaxed_in": "r²SCAN+U (U = 2.3 eV on Co)", "before_relaxation": {"source": "a guess, made by putting other elements into another crystal's structure, with its cell estimated from like compounds, by learned potentials and a fit to DFT's volumes", "space_group": "Fm-3m", "cell": {"a": 9.008}, "sites": [["Fr", "8c", 0.25, 0.25, 0.25], ["Co", "4a", 0, 0, 0], ["F", "24e", 0.2029, 0, 0]]}}, "notes_on_the_results": {"notes": ["Another state ties with parallel spins, which are shown by convention.", "The lowest orders that were compared lie within 1 meV per magnetic atom of each other, so in this method the crystal would order only below about 10 K, if at all, unless other pairs of spins couple more strongly.", "Another structure of this formula, one built by analogy with a form of Cs₂RhF₆, in space group P-3m1, lies 15 meV per atom above the crystal.", "The magnetic order is undecided, since the lowest states are too close to rank with confidence.", "The gap depends on the order: in r²SCAN+U and on the same k-points, another state, with opposed spins and no net moment, has a gap that is 0.08 eV wider.", "Occupations of the d shells' natural orbitals, out of 1 for each spin, with U = 2.3 eV on Co: Co, majority 1.00 × 3, 0.45 × 2 and minority 1.00 × 2, 0.37 × 2, 0.19.", "The electrons with a U may settle in several states, and this is the lowest that a search found in this cell. The orbitals with a U have less symmetry than the starting structure, and the atoms were free to follow.", "The band gap is indirect, from Γ to L. Both edges of the gap belong to the minority spin. The least direct gap within one spin lies at Γ."]}, "run_times": {"relaxation_and_ground_state": ["r²SCAN+U single point, 19 runs: from 4 s (9 atoms, 3×3×3 k-mesh, light settings) to 79 s (18 atoms, 32 k-points, spin-polarised, light settings) on 4 vCPUs, summing to 6.5 min.", "r²SCAN+U single point, 2 runs (18 atoms, spin-polarised, light settings): 16 s (54 k-points) and 18 s (64 k-points) on 16 vCPUs (AMD EPYC).", "r²SCAN+U relaxation, 4 runs (9 atoms, 4×4×4 k-mesh, spin-polarised): from 29 s (5 steps) to 2.3 min (7 steps) on 4 vCPUs, summing to 4.7 min.", "r²SCAN+U relaxation, 2 runs (spin-polarised, 2 steps): 14 s (9 atoms, 6×6×6 k-mesh) and 2.6 min (18 atoms, 108 k-points) on 16 vCPUs.", "r²SCAN+U search for the lowest filling of the orbitals, 3 runs (9 atoms, 16 k-points, spin-polarised, light settings): 8 to 33 s each on 4 vCPUs, summing to 61 s.", "r²SCAN+U single point with band energies (9 atoms, 6×6×6 k-mesh, bands at 60 k-points, spin-polarised): 11 s on 16 vCPUs (AMD EPYC).", "r²SCAN+U single point with band energies, 2 runs (9 atoms, spin-polarised): 15 s (3×3×3 k-mesh, bands at 13 k-points) and 79 s (6×6×6 k-mesh, bands at 17 k-points) on 4 vCPUs.", "r²SCAN+U+SOC single point with band energies (9 atoms, 3×3×3 k-mesh, bands at 13 k-points): 96 s on 4 vCPUs (Intel Xeon).", "r²SCAN+U+SOC single point with band energies (9 atoms, 3×3×3 k-mesh, with a search for the band edges over many further k-points): 3.0 min on 16 vCPUs (Intel Xeon).", "Together these used 2.8 vCPU-hours."]}}